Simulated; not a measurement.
{"material": "amorphous Si₀.₉Er₀.₁O₁.₆₇N₀.₁₉ on GaN", "family": "amorphous insulators on GaN and silicon carbide", "design": {"channel": "GaN", "host": "Si", "guest": "Er", "share": 0.1, "nitrogen": 0.1}, "what": "one periodic stack of amorphous Si₀.₉Er₀.₁O₁.₆₇N₀.₁₉ and GaN(0001), with two interfaces", "formula": "Er4Ga120H18N128O79Si38", "method": "Quenched from the melt with the learned potential PET-MAD, and partly relaxed in r²SCAN (our DFT code) with the channel's inner planes held. The barriers use this stack's line-up, HSE06 edges for the channel, and dielectric-dependent PBE0 edges for the vibrating glass. The channel is two mirrored halves, whose backs are capped with hydrogen and face each other across a gap.", "check_against_measurements": {"summary": "Barriers for holes were compared with 18 photoemission values from three groups, mostly of simple oxides on GaN. A change of insulator within one group's values was 0.63 eV off, against 1.03 eV for predicting no change, but among the metal oxides alone it was hardly better than predicting no change. Barriers for electrons failed the same check (1.6 eV off, no better than no change), and oxynitrides, the interface's own dipole and the other properties are unchecked.", "properties": {"barrier for holes": {"bar": "missed, with an error in a change of 0.63 eV, where 0.5 was allowed and predicting no change gives 1.03", "least_change_taken_as_resolved": "0.65 eV"}}, "failed": {"barrier for electrons": "an error in a change of 1.63 eV, against a bar of 0.50 and 1.60 for predicting no change"}}, "known_limit": "Against 12 measured cases on GaN and SiC, ten of this method's conduction edges were within about 0.8 eV, as often high as low. MgO's was about 3 eV too low, and that of an oxide of Al and Ti 1.5 eV too high. So a change in the barrier for electrons between insulators was no better than predicting none. Where our DFT code holds a lanthanide's 4f shell in the core, it uses pslibrary's PAW files with an added f projector. That projector was set by agreement with VASP, so a repeat in VASP isn't wholly independent.", "caveats": ["The learned potential treated Er as Y. DFT has Er with its 4f shell in the core, so the edges leave out any 4f levels.", "By our own rule, a cell is partly crystallised if its cations' strongest Bragg peak is over half a perfect crystal's. Glassy ones have 0.15 to 0.4 of it, and some lie between.", "The hybrid's gaps of these glasses can miss those of real films by about 2 eV either way. Silica's is 9.9 eV against a measured 8.9 (Afanas'ev and Stesmans, 2000), and MgO's barriers on GaN are 2.3 eV for holes and 0.1 for electrons, against a measured 1.2 and 2.8 (Supardan and colleagues, 2019)."], "against_photoemission": "This very pair wasn't compared. In the check's SiO₂ on GaN, the barrier for holes is within 0.1 eV of the median of 2 series of measurements (whose values span 1.2 eV). Nitrogen moves the valence edge, and this design may miss by another amount.", "quench_ps": 13.8, "partly_crystallised": false, "strongest_bragg_peak_of_the_cations": 0.27, "barriers_ev": {"electrons": 3.605, "holes": 0.983}, "r2scan_gap_at_one_k_point_ev": 0.197, "largest_force_left_ev_angstrom": 0.044, "structure_from_learned_potential": {"lattice_angstrom": [[9.567, 5.524, 0.0], [-9.567, 5.524, 0.0], [0.0, 0.0, 47.16]], "sites_fractional": [["Ga", 0.9987, 0.495, 0.5964], ["Ga", 0.1714, 0.8333, 0.5955], ["Ga", 0.0012, 0.9952, 0.5962], ["Ga", 0.1766, 0.3314, 0.5989], ["Ga", 0.3185, 0.656, 0.5969], ["Ga", 0.335, 0.1632, 0.5922], ["Ga", 0.5049, 0.5027, 0.5922], ["Ga", 0.6667, 0.8264, 0.5983], ["Ga", 0.499, 0.9964, 0.5945], ["Ga", 0.6651, 0.3315, 0.5926], ["Ga", 0.8363, 0.6617, 0.5928], ["Ga", 0.8372, 0.1682, 0.5897], ["N", 0.1591, 0.6619, 0.5808], ["N", 0.3359, 0.9981, 0.5796], ["N", 0.1647, 0.1623, 0.582], ["N", 0.3339, 0.4983, 0.5819], ["N", 0.4967, 0.8232, 0.5841], ["N", 0.502, 0.3338, 0.5792], ["N", 0.6718, 0.6696, 0.5807], ["N", 0.8305, 0.9963, 0.583], ["N", 0.6683, 0.1651, 0.5816], ["N", 0.8324, 0.4929, 0.5793], ["N", 0.0034, 0.832, 0.5815], ["N", 0.0088, 0.3315, 0.5829], ["Ga", 0.1655, 0.6664, 0.5401], ["Ga", 0.333, 0.9992, 0.5392], ["Ga", 0.1659, 0.1666, 0.5405], ["Ga", 0.3325, 0.4997, 0.5404], ["Ga", 0.4992, 0.8305, 0.5413], ["Ga", 0.5004, 0.3336, 0.5387], ["Ga", 0.6676, 0.6675, 0.5396], ["Ga", 0.8327, 0.9975, 0.5401], ["Ga", 0.6657, 0.1664, 0.5392], ["Ga", 0.8338, 0.4994, 0.5391], ["Ga", 0.0015, 0.8335, 0.5402], ["Ga", 0.0035, 0.3354, 0.5403], ["N", 0.0, 0.5, 0.5263], ["N", 0.1667, 0.8333, 0.5263], ["N", 0.0, 0.0, 0.5263], ["N", 0.1667, 0.3333, 0.5263], ["N", 0.3333, 0.6667, 0.5263], ["N", 0.3333, 0.1667, 0.5263], ["N", 0.5, 0.5, 0.5263], ["N", 0.6667, 0.8333, 0.5263], ["N", 0.5, 0.0, 0.5263], ["N", 0.6667, 0.3333, 0.5263], ["N", 0.8333, 0.6667, 0.5263], ["N", 0.8333, 0.1667, 0.5263], ["Ga", 0.0, 0.5, 0.4848], ["Ga", 0.1667, 0.8333, 0.4848], ["Ga", 0.0, 0.0, 0.4848], ["Ga", 0.1667, 0.3333, 0.4848], ["Ga", 0.3333, 0.6667, 0.4848], ["Ga", 0.3333, 0.1667, 0.4848], ["Ga", 0.5, 0.5, 0.4848], ["Ga", 0.6667, 0.8333, 0.4848], ["Ga", 0.5, 0.0, 0.4848], ["Ga", 0.6667, 0.3333, 0.4848], ["Ga", 0.8333, 0.6667, 0.4848], ["Ga", 0.8333, 0.1667, 0.4848], ["N", 0.1667, 0.6667, 0.4712], ["N", 0.3333, 1.0, 0.4712], ["N", 0.1667, 0.1667, 0.4712], ["N", 0.3333, 0.5, 0.4712], ["N", 0.5, 0.8333, 0.4712], ["N", 0.5, 0.3333, 0.4712], ["N", 0.6667, 0.6667, 0.4712], ["N", 0.8333, 1.0, 0.4712], ["N", 0.6667, 0.1667, 0.4712], ["N", 0.8333, 0.5, 0.4712], ["N", 0.0, 0.8333, 0.4712], ["N", 1.0, 0.3333, 0.4712], ["Ga", 0.1667, 0.6667, 0.4297], ["Ga", 0.3333, 1.0, 0.4297], ["Ga", 0.1667, 0.1667, 0.4297], ["Ga", 0.3333, 0.5, 0.4297], ["Ga", 0.5, 0.8333, 0.4297], ["Ga", 0.5, 0.3333, 0.4297], ["Ga", 0.6667, 0.6667, 0.4297], ["Ga", 0.8333, 1.0, 0.4297], ["Ga", 0.6667, 0.1667, 0.4297], ["Ga", 0.8333, 0.5, 0.4297], ["Ga", 0.0, 0.8333, 0.4297], ["Ga", 1.0, 0.3333, 0.4297], ["N", 0.0, 0.5, 0.4162], ["N", 0.1667, 0.8333, 0.4162], ["N", 0.0, 0.0, 0.4162], ["N", 0.1667, 0.3333, 0.4162], ["N", 0.3333, 0.6667, 0.4162], ["N", 0.3333, 0.1667, 0.4162], ["N", 0.5, 0.5, 0.4162], ["N", 0.6667, 0.8333, 0.4162], ["N", 0.5, 0.0, 0.4162], ["N", 0.6667, 0.3333, 0.4162], ["N", 0.8333, 0.6667, 0.4162], ["N", 0.8333, 0.1667, 0.4162], ["Ga", 0.0, 0.5, 0.3747], ["Ga", 0.1667, 0.8333, 0.3747], ["Ga", 0.0, 0.0, 0.3747], ["Ga", 0.1667, 0.3333, 0.3747], ["Ga", 0.3333, 0.6667, 0.3747], ["Ga", 0.3333, 0.1667, 0.3747], ["Ga", 0.5, 0.5, 0.3747], ["Ga", 0.6667, 0.8333, 0.3747], ["Ga", 0.5, 0.0, 0.3747], ["Ga", 0.6667, 0.3333, 0.3747], ["Ga", 0.8333, 0.6667, 0.3747], ["Ga", 0.8333, 0.1667, 0.3747], ["N", 0.1667, 0.6667, 0.3611], ["N", 0.3333, 1.0, 0.3611], ["N", 0.1667, 0.1667, 0.3611], ["N", 0.3333, 0.5, 0.3611], ["N", 0.5, 0.8333, 0.3611], ["N", 0.5, 0.3333, 0.3611], ["N", 0.6667, 0.6667, 0.3611], ["N", 0.8333, 1.0, 0.3611], ["N", 0.6667, 0.1667, 0.3611], ["N", 0.8333, 0.5, 0.3611], ["N", 0.0, 0.8333, 0.3611], ["N", 1.0, 0.3333, 0.3611], ["H", 0.3333, 1.0, 0.3395], ["H", 0.1667, 0.1667, 0.3395], ["H", 0.3333, 0.5, 0.3395], ["H", 0.5, 0.8333, 0.3395], ["H", 0.6667, 0.6667, 0.3395], ["H", 0.6667, 0.1667, 0.3395], ["H", 0.8333, 0.5, 0.3395], ["H", 0.0, 0.8333, 0.3395], ["H", 1.0, 0.3333, 0.3395], ["Ga", 0.0024, 0.5092, 0.9999], ["Ga", 0.1679, 0.8378, 0.0029], ["Ga", 0.007, 0.0022, 0.9972], ["Ga", 0.1661, 0.3373, 0.9964], ["Ga", 0.3333, 0.6702, 0.0036], ["Ga", 0.3364, 0.1701, 0.003], ["Ga", 0.4981, 0.5042, 0.0008], ["Ga", 0.6678, 0.8388, 0.0006], ["Ga", 0.501, 0.9993, 0.0016], ["Ga", 0.6694, 0.3364, 0.0027], ["Ga", 0.8255, 0.6699, 0.9993], ["Ga", 0.8363, 0.1696, 0.0029], ["N", 0.1664, 0.6719, 0.0155], ["N", 0.3341, 0.0004, 0.0152], ["N", 0.167, 0.1714, 0.0121], ["N", 0.3293, 0.4988, 0.0133], ["N", 0.5003, 0.835, 0.0152], ["N", 0.5034, 0.3403, 0.0144], ["N", 0.6623, 0.6703, 0.0146], ["N", 0.8419, 0.0022, 0.0134], ["N", 0.6687, 0.1698, 0.0153], ["N", 0.8336, 0.5063, 0.0128], ["N", 0.9976, 0.8338, 0.0123], ["N", 0.0032, 0.3411, 0.0126], ["Ga", 0.1663, 0.6671, 0.0562], ["Ga", 0.3339, 0.9997, 0.0561], ["Ga", 0.1655, 0.1674, 0.0543], ["Ga", 0.3324, 0.4986, 0.055], ["Ga", 0.5007, 0.8338, 0.0559], ["Ga", 0.5007, 0.3349, 0.0557], ["Ga", 0.6659, 0.6672, 0.0554], ["Ga", 0.8349, 0.9995, 0.0549], ["Ga", 0.6668, 0.1668, 0.056], ["Ga", 0.8339, 0.5014, 0.0549], ["Ga", 0.999, 0.8337, 0.0548], ["Ga", 0.0016, 0.3351, 0.0546], ["N", 0.0, 0.5, 0.0686], ["N", 0.1667, 0.8333, 0.0686], ["N", 0.0, 0.0, 0.0686], ["N", 0.1667, 0.3333, 0.0686], ["N", 0.3333, 0.6667, 0.0686], ["N", 0.3333, 0.1667, 0.0686], ["N", 0.5, 0.5, 0.0686], ["N", 0.6667, 0.8333, 0.0686], ["N", 0.5, 0.0, 0.0686], ["N", 0.6667, 0.3333, 0.0686], ["N", 0.8333, 0.6667, 0.0686], ["N", 0.8333, 0.1667, 0.0686], ["Ga", 0.0, 0.5, 0.1101], ["Ga", 0.1667, 0.8333, 0.1101], ["Ga", 0.0, 0.0, 0.1101], ["Ga", 0.1667, 0.3333, 0.1101], ["Ga", 0.3333, 0.6667, 0.1101], ["Ga", 0.3333, 0.1667, 0.1101], ["Ga", 0.5, 0.5, 0.1101], ["Ga", 0.6667, 0.8333, 0.1101], ["Ga", 0.5, 0.0, 0.1101], ["Ga", 0.6667, 0.3333, 0.1101], ["Ga", 0.8333, 0.6667, 0.1101], ["Ga", 0.8333, 0.1667, 0.1101], ["N", 0.1667, 0.6667, 0.1237], ["N", 0.3333, 1.0, 0.1237], ["N", 0.1667, 0.1667, 0.1237], ["N", 0.3333, 0.5, 0.1237], ["N", 0.5, 0.8333, 0.1237], ["N", 0.5, 0.3333, 0.1237], ["N", 0.6667, 0.6667, 0.1237], ["N", 0.8333, 1.0, 0.1237], ["N", 0.6667, 0.1667, 0.1237], ["N", 0.8333, 0.5, 0.1237], ["N", 0.0, 0.8333, 0.1237], ["N", 1.0, 0.3333, 0.1237], ["Ga", 0.1667, 0.6667, 0.1652], ["Ga", 0.3333, 1.0, 0.1652], ["Ga", 0.1667, 0.1667, 0.1652], ["Ga", 0.3333, 0.5, 0.1652], ["Ga", 0.5, 0.8333, 0.1652], ["Ga", 0.5, 0.3333, 0.1652], ["Ga", 0.6667, 0.6667, 0.1652], ["Ga", 0.8333, 1.0, 0.1652], ["Ga", 0.6667, 0.1667, 0.1652], ["Ga", 0.8333, 0.5, 0.1652], ["Ga", 0.0, 0.8333, 0.1652], ["Ga", 1.0, 0.3333, 0.1652], ["N", 0.0, 0.5, 0.1788], ["N", 0.1667, 0.8333, 0.1788], ["N", 0.0, 0.0, 0.1788], ["N", 0.1667, 0.3333, 0.1788], ["N", 0.3333, 0.6667, 0.1788], ["N", 0.3333, 0.1667, 0.1788], ["N", 0.5, 0.5, 0.1788], ["N", 0.6667, 0.8333, 0.1788], ["N", 0.5, 0.0, 0.1788], ["N", 0.6667, 0.3333, 0.1788], ["N", 0.8333, 0.6667, 0.1788], ["N", 0.8333, 0.1667, 0.1788], ["Ga", 0.0, 0.5, 0.2203], ["Ga", 0.1667, 0.8333, 0.2203], ["Ga", 0.0, 0.0, 0.2203], ["Ga", 0.1667, 0.3333, 0.2203], ["Ga", 0.3333, 0.6667, 0.2203], ["Ga", 0.3333, 0.1667, 0.2203], ["Ga", 0.5, 0.5, 0.2203], ["Ga", 0.6667, 0.8333, 0.2203], ["Ga", 0.5, 0.0, 0.2203], ["Ga", 0.6667, 0.3333, 0.2203], ["Ga", 0.8333, 0.6667, 0.2203], ["Ga", 0.8333, 0.1667, 0.2203], ["N", 0.1667, 0.6667, 0.2339], ["N", 0.3333, 1.0, 0.2339], ["N", 0.1667, 0.1667, 0.2339], ["N", 0.3333, 0.5, 0.2339], ["N", 0.5, 0.8333, 0.2339], ["N", 0.5, 0.3333, 0.2339], ["N", 0.6667, 0.6667, 0.2339], ["N", 0.8333, 1.0, 0.2339], ["N", 0.6667, 0.1667, 0.2339], ["N", 0.8333, 0.5, 0.2339], ["N", 0.0, 0.8333, 0.2339], ["N", 1.0, 0.3333, 0.2339], ["H", 0.3333, 1.0, 0.2555], ["H", 0.1667, 0.1667, 0.2555], ["H", 0.3333, 0.5, 0.2555], ["H", 0.5, 0.8333, 0.2555], ["H", 0.6667, 0.6667, 0.2555], ["H", 0.6667, 0.1667, 0.2555], ["H", 0.8333, 0.5, 0.2555], ["H", 0.0, 0.8333, 0.2555], ["H", 1.0, 0.3333, 0.2555], ["N", 0.7269, 0.0578, 0.9167], ["Si", 0.2616, 0.6272, 0.6644], ["Si", 0.8148, 0.4795, 0.6436], ["O", 0.3771, 0.7944, 0.6663], ["Si", 0.2732, 0.3679, 0.6674], ["Si", 0.9506, 0.4469, 0.8942], ["O", 0.96, 0.6685, 0.7157], ["N", 0.7518, 0.9763, 0.7703], ["O", 0.3004, 0.5906, 0.7845], ["Er", 0.967, 0.1972, 0.9271], ["Si", 0.9722, 0.1059, 0.8471], ["O", 0.1384, 0.6038, 0.7417], ["O", 0.1574, 0.3438, 0.9567], ["O", 0.908, 0.4195, 0.6304], ["N", 0.5298, 0.0263, 0.9618], ["N", 0.7832, 0.3409, 0.8161], ["O", 0.1536, 0.0267, 0.7046], ["O", 0.977, 0.9666, 0.6343], ["O", 0.4944, 0.5234, 0.9611], ["Si", 0.121, 0.9318, 0.9375], ["Si", 0.5004, 0.1554, 0.9525], ["O", 0.5192, 0.5943, 0.8692], ["Si", 0.1585, 0.5849, 0.775], ["Si", 0.3662, 0.9215, 0.6504], ["O", 0.6524, 0.3134, 0.962], ["O", 0.8488, 0.7659, 0.6755], ["O", 0.8388, 0.6226, 0.6299], ["O", 0.1393, 0.6893, 0.7955], ["Si", 0.7236, 0.023, 0.8828], ["O", 0.6301, 0.4658, 0.8446], ["Si", 0.4404, 0.5818, 0.7823], ["O", 0.0336, 0.4259, 0.7846], ["O", 0.9129, 0.186, 0.8265], ["N", 0.5267, 0.2139, 0.9186], ["Si", 0.3878, 0.061, 0.8389], ["N", 0.3526, 0.9189, 0.8224], ["Si", 0.7029, 0.8152, 0.7553], ["O", 0.2134, 0.6743, 0.9183], ["O", 0.8247, 0.1503, 0.964], ["O", 0.0078, 0.8202, 0.9158], ["Si", 0.7944, 0.0025, 0.7087], ["O", 0.6711, 0.5709, 0.7061], ["O", 0.1922, 0.2179, 0.7442], ["O", 0.9151, 0.3664, 0.8643], ["Er", 0.5666, 0.6236, 0.6744], ["O", 0.7915, 0.7198, 0.8835], ["O", 0.1014, 0.8964, 0.8035], ["Si", 0.69, 0.0796, 0.7532], ["O", 0.4136, 0.0561, 0.8734], ["O", 0.78, 0.7246, 0.7659], ["O", 0.1592, 0.2624, 0.6903], ["O", 0.1614, 0.2132, 0.7962], ["O", 0.8236, 0.5013, 0.6769], ["O", 0.2219, 0.59, 0.6309], ["O", 0.252, 0.0336, 0.9179], ["Si", 0.2865, 0.2597, 0.7738], ["Si", 0.7889, 0.6079, 0.785], ["O", 0.1721, 0.8384, 0.9592], ["Si", 0.171, 0.6879, 0.9496], ["O", 0.3647, 0.3824, 0.8368], ["O", 0.894, 0.0764, 0.8783], ["O", 0.5949, 0.6859, 0.9196], ["Er", 0.9765, 0.1662, 0.7724], ["Si", 0.847, 0.8846, 0.6548], ["O", 0.226, 0.8363, 0.7127], ["O", 0.8172, 0.3676, 0.916], ["O", 0.9386, 0.963, 0.8316], ["Si", 0.2836, 0.9957, 0.7038], ["Si", 0.9813, 0.8412, 0.8266], ["O", 0.2845, 0.9183, 0.7669], ["O", 0.6584, 0.8749, 0.9632], ["Si", 0.1202, 0.1463, 0.7138], ["O", 0.3479, 0.2561, 0.8855], ["Si", 0.6399, 0.3646, 0.8199], ["O", 0.3803, 0.1853, 0.7762], ["Si", 0.1105, 0.6737, 0.7134], ["Si", 0.4092, 0.0729, 0.7592], ["O", 0.646, 0.3495, 0.6361], ["Si", 0.4874, 0.3367, 0.6429], ["Si", 0.946, 0.7348, 0.8863], ["O", 0.5083, 0.0081, 0.6325], ["O", 0.872, 0.5293, 0.7722], ["Si", 0.6461, 0.7197, 0.8864], ["O", 0.0529, 0.0039, 0.9572], ["O", 0.3602, 0.0251, 0.6739], ["O", 0.6701, 0.5006, 0.9232], ["O", 0.3692, 0.1563, 0.966], ["O", 0.6445, 0.4592, 0.7926], ["O", 0.1239, 0.2168, 0.8589], ["O", 0.6942, 0.8012, 0.6376], ["Si", 0.6773, 0.3611, 0.9269], ["O", 0.5189, 0.2109, 0.8276], ["O", 0.523, 0.4921, 0.6311], ["Si", 0.2772, 0.2395, 0.8537], ["O", 0.557, 0.0854, 0.7671], ["O", 0.3766, 0.1928, 0.6294], ["O", 0.2988, 0.6707, 0.9652], ["O", 0.6984, 0.1171, 0.8589], ["O", 0.9579, 0.0858, 0.7242], ["O", 0.262, 0.1017, 0.8399], ["Si", 0.2276, 0.859, 0.7986], ["Si", 0.5167, 0.5185, 0.8396], ["N", 0.3376, 0.5368, 0.6764], ["O", 0.539, 0.7001, 0.7603], ["O", 0.0641, 0.4088, 0.9082], ["O", 0.5256, 0.6142, 0.8128], ["O", 0.8545, 0.6916, 0.8151], ["O", 0.2042, 0.3183, 0.6365], ["O", 0.8176, 0.2443, 0.7651], ["O", 0.9586, 0.5955, 0.8892], ["O", 0.8302, 0.9933, 0.6756], ["O", 0.129, 0.6009, 0.6851], ["Er", 0.2905, 0.529, 0.9299], ["O", 0.7786, 0.6857, 0.9624], ["Si", 0.8199, 0.2509, 0.841], ["Si", 0.8271, 0.6299, 0.6951], ["Si", 0.3838, 0.1386, 0.8976], ["O", 0.0244, 0.5656, 0.9625], ["O", 0.3943, 0.4256, 0.7723], ["O", 0.727, 0.8392, 0.7209], ["Si", 0.6413, 0.6057, 0.9431], ["Si", 0.8689, 0.3877, 0.7836], ["O", 0.6454, 0.8575, 0.8756], ["Si", 0.6725, 0.0162, 0.9499], ["N", 0.7022, 0.0743, 0.7185], ["O", 0.4198, 0.3516, 0.673], ["O", 0.0272, 0.8155, 0.858], ["O", 0.222, 0.8531, 0.6324], ["O", 0.399, 0.1005, 0.7261]]}, "structure_after_r2scan": {"lattice_angstrom": [[9.567, 5.524, 0.0], [-9.567, 5.524, 0.0], [0.0, 0.0, 47.16]], "sites_fractional": [["Ga", 0.9996, 0.4954, 0.5962], ["Ga", 0.1726, 0.8344, 0.5955], ["Ga", 0.0012, 0.9957, 0.5962], ["Ga", 0.1774, 0.3324, 0.5989], ["Ga", 0.3193, 0.6568, 0.5969], ["Ga", 0.3361, 0.1644, 0.5924], ["Ga", 0.5061, 0.5037, 0.5926], ["Ga", 0.6674, 0.827, 0.5982], ["Ga", 0.4996, 0.9972, 0.5946], ["Ga", 0.6659, 0.3326, 0.5929], ["Ga", 0.8378, 0.6622, 0.5928], ["Ga", 0.838, 0.17, 0.5902], ["N", 0.1601, 0.663, 0.5808], ["N", 0.337, 0.9995, 0.5796], ["N", 0.1655, 0.1631, 0.5822], ["N", 0.3352, 0.499, 0.582], ["N", 0.4976, 0.8242, 0.5839], ["N", 0.5033, 0.3354, 0.5793], ["N", 0.673, 0.67, 0.5808], ["N", 0.831, 0.9976, 0.5829], ["N", 0.6688, 0.1662, 0.5815], ["N", 0.833, 0.4932, 0.5791], ["N", 0.0045, 0.8329, 0.5815], ["N", 0.0102, 0.3323, 0.5826], ["Ga", 0.1655, 0.6666, 0.5402], ["Ga", 0.3331, 0.9994, 0.5394], ["Ga", 0.166, 0.1667, 0.5407], ["Ga", 0.3328, 0.4998, 0.5406], ["Ga", 0.4992, 0.8306, 0.5414], ["Ga", 0.5005, 0.3339, 0.5389], ["Ga", 0.6677, 0.6675, 0.5398], ["Ga", 0.8327, 0.9978, 0.5403], ["Ga", 0.6658, 0.1667, 0.5394], ["Ga", 0.8337, 0.4993, 0.5391], ["Ga", 0.0017, 0.8336, 0.5403], ["Ga", 0.0036, 0.3354, 0.5404], ["N", 0.0, 0.5, 0.5263], ["N", 0.1667, 0.8333, 0.5263], ["N", 0.0, 0.0, 0.5263], ["N", 0.1667, 0.3333, 0.5263], ["N", 0.3333, 0.6667, 0.5263], ["N", 0.3333, 0.1667, 0.5263], ["N", 0.5, 0.5, 0.5263], ["N", 0.6667, 0.8333, 0.5263], ["N", 0.5, 0.0, 0.5263], ["N", 0.6667, 0.3333, 0.5263], ["N", 0.8333, 0.6667, 0.5263], ["N", 0.8333, 0.1667, 0.5263], ["Ga", 0.0, 0.5, 0.4848], ["Ga", 0.1667, 0.8333, 0.4848], ["Ga", 0.0, 0.0, 0.4848], ["Ga", 0.1667, 0.3333, 0.4848], ["Ga", 0.3333, 0.6667, 0.4848], ["Ga", 0.3333, 0.1667, 0.4848], ["Ga", 0.5, 0.5, 0.4848], ["Ga", 0.6667, 0.8333, 0.4848], ["Ga", 0.5, 0.0, 0.4848], ["Ga", 0.6667, 0.3333, 0.4848], ["Ga", 0.8333, 0.6667, 0.4848], ["Ga", 0.8333, 0.1667, 0.4848], ["N", 0.1667, 0.6667, 0.4712], ["N", 0.3333, 1.0, 0.4712], ["N", 0.1667, 0.1667, 0.4712], ["N", 0.3333, 0.5, 0.4712], ["N", 0.5, 0.8333, 0.4712], ["N", 0.5, 0.3333, 0.4712], ["N", 0.6667, 0.6667, 0.4712], ["N", 0.8333, 1.0, 0.4712], ["N", 0.6667, 0.1667, 0.4712], ["N", 0.8333, 0.5, 0.4712], ["N", 0.0, 0.8333, 0.4712], ["N", 1.0, 0.3333, 0.4712], ["Ga", 0.1667, 0.6667, 0.4297], ["Ga", 0.3333, 1.0, 0.4297], ["Ga", 0.1667, 0.1667, 0.4297], ["Ga", 0.3333, 0.5, 0.4297], ["Ga", 0.5, 0.8333, 0.4297], ["Ga", 0.5, 0.3333, 0.4297], ["Ga", 0.6667, 0.6667, 0.4297], ["Ga", 0.8333, 1.0, 0.4297], ["Ga", 0.6667, 0.1667, 0.4297], ["Ga", 0.8333, 0.5, 0.4297], ["Ga", 0.0, 0.8333, 0.4297], ["Ga", 1.0, 0.3333, 0.4297], ["N", 0.0, 0.5, 0.4162], ["N", 0.1667, 0.8333, 0.4162], ["N", 0.0, 0.0, 0.4162], ["N", 0.1667, 0.3333, 0.4162], ["N", 0.3333, 0.6667, 0.4162], ["N", 0.3333, 0.1667, 0.4162], ["N", 0.5, 0.5, 0.4162], ["N", 0.6667, 0.8333, 0.4162], ["N", 0.5, 0.0, 0.4162], ["N", 0.6667, 0.3333, 0.4162], ["N", 0.8333, 0.6667, 0.4162], ["N", 0.8333, 0.1667, 0.4162], ["Ga", 0.0, 0.5, 0.3747], ["Ga", 0.1667, 0.8333, 0.3747], ["Ga", 0.0, 0.0, 0.3747], ["Ga", 0.1667, 0.3333, 0.3747], ["Ga", 0.3333, 0.6667, 0.3747], ["Ga", 0.3333, 0.1667, 0.3747], ["Ga", 0.5, 0.5, 0.3747], ["Ga", 0.6667, 0.8333, 0.3747], ["Ga", 0.5, 0.0, 0.3747], ["Ga", 0.6667, 0.3333, 0.3747], ["Ga", 0.8333, 0.6667, 0.3747], ["Ga", 0.8333, 0.1667, 0.3747], ["N", 0.1667, 0.6667, 0.3611], ["N", 0.3333, 1.0, 0.3611], ["N", 0.1667, 0.1667, 0.3611], ["N", 0.3333, 0.5, 0.3611], ["N", 0.5, 0.8333, 0.3611], ["N", 0.5, 0.3333, 0.3611], ["N", 0.6667, 0.6667, 0.3611], ["N", 0.8333, 1.0, 0.3611], ["N", 0.6667, 0.1667, 0.3611], ["N", 0.8333, 0.5, 0.3611], ["N", 0.0, 0.8333, 0.3611], ["N", 1.0, 0.3333, 0.3611], ["H", 0.3333, 1.0, 0.3395], ["H", 0.1667, 0.1667, 0.3395], ["H", 0.3333, 0.5, 0.3395], ["H", 0.5, 0.8333, 0.3395], ["H", 0.6667, 0.6667, 0.3395], ["H", 0.6667, 0.1667, 0.3395], ["H", 0.8333, 0.5, 0.3395], ["H", 0.0, 0.8333, 0.3395], ["H", 1.0, 0.3333, 0.3395], ["Ga", 0.0002, 0.5077, 0.9998], ["Ga", 0.1662, 0.8367, 0.0024], ["Ga", 0.0055, 0.0007, 0.9968], ["Ga", 0.1636, 0.3355, 0.9958], ["Ga", 0.3315, 0.6684, 0.0029], ["Ga", 0.3351, 0.1691, 0.0026], ["Ga", 0.4967, 0.5033, 0.0003], ["Ga", 0.6667, 0.8379, 0.0002], ["Ga", 0.4991, 0.9979, 0.0011], ["Ga", 0.6674, 0.3348, 0.0021], ["Ga", 0.8234, 0.6684, 0.9987], ["Ga", 0.8344, 0.1685, 0.002], ["N", 0.165, 0.6711, 0.0152], ["N", 0.3325, 0.9991, 0.0151], ["N", 0.1658, 0.1702, 0.0119], ["N", 0.3276, 0.4975, 0.0131], ["N", 0.4987, 0.8336, 0.0149], ["N", 0.5021, 0.3394, 0.0142], ["N", 0.6611, 0.6699, 0.0144], ["N", 0.8409, 0.0019, 0.0132], ["N", 0.6672, 0.1686, 0.015], ["N", 0.8315, 0.5049, 0.0127], ["N", 0.996, 0.8323, 0.0123], ["N", 0.0012, 0.3396, 0.0124], ["Ga", 0.1663, 0.6672, 0.0559], ["Ga", 0.3336, 0.9995, 0.0559], ["Ga", 0.1653, 0.1674, 0.0541], ["Ga", 0.3321, 0.4985, 0.0547], ["Ga", 0.5003, 0.8336, 0.0557], ["Ga", 0.5006, 0.3348, 0.0554], ["Ga", 0.6657, 0.6672, 0.0551], ["Ga", 0.8348, 0.9996, 0.0546], ["Ga", 0.6668, 0.1668, 0.0557], ["Ga", 0.8335, 0.5012, 0.0547], ["Ga", 0.9986, 0.8334, 0.0546], ["Ga", 0.0012, 0.3347, 0.0544], ["N", 0.0, 0.5, 0.0686], ["N", 0.1667, 0.8333, 0.0686], ["N", 0.0, 0.0, 0.0686], ["N", 0.1667, 0.3333, 0.0686], ["N", 0.3333, 0.6667, 0.0686], ["N", 0.3333, 0.1667, 0.0686], ["N", 0.5, 0.5, 0.0686], ["N", 0.6667, 0.8333, 0.0686], ["N", 0.5, 0.0, 0.0686], ["N", 0.6667, 0.3333, 0.0686], ["N", 0.8333, 0.6667, 0.0686], ["N", 0.8333, 0.1667, 0.0686], ["Ga", 0.0, 0.5, 0.1101], ["Ga", 0.1667, 0.8333, 0.1101], ["Ga", 0.0, 0.0, 0.1101], ["Ga", 0.1667, 0.3333, 0.1101], ["Ga", 0.3333, 0.6667, 0.1101], ["Ga", 0.3333, 0.1667, 0.1101], ["Ga", 0.5, 0.5, 0.1101], ["Ga", 0.6667, 0.8333, 0.1101], ["Ga", 0.5, 0.0, 0.1101], ["Ga", 0.6667, 0.3333, 0.1101], ["Ga", 0.8333, 0.6667, 0.1101], ["Ga", 0.8333, 0.1667, 0.1101], ["N", 0.1667, 0.6667, 0.1237], ["N", 0.3333, 1.0, 0.1237], ["N", 0.1667, 0.1667, 0.1237], ["N", 0.3333, 0.5, 0.1237], ["N", 0.5, 0.8333, 0.1237], ["N", 0.5, 0.3333, 0.1237], ["N", 0.6667, 0.6667, 0.1237], ["N", 0.8333, 1.0, 0.1237], ["N", 0.6667, 0.1667, 0.1237], ["N", 0.8333, 0.5, 0.1237], ["N", 0.0, 0.8333, 0.1237], ["N", 1.0, 0.3333, 0.1237], ["Ga", 0.1667, 0.6667, 0.1652], ["Ga", 0.3333, 1.0, 0.1652], ["Ga", 0.1667, 0.1667, 0.1652], ["Ga", 0.3333, 0.5, 0.1652], ["Ga", 0.5, 0.8333, 0.1652], ["Ga", 0.5, 0.3333, 0.1652], ["Ga", 0.6667, 0.6667, 0.1652], ["Ga", 0.8333, 1.0, 0.1652], ["Ga", 0.6667, 0.1667, 0.1652], ["Ga", 0.8333, 0.5, 0.1652], ["Ga", 0.0, 0.8333, 0.1652], ["Ga", 1.0, 0.3333, 0.1652], ["N", 0.0, 0.5, 0.1788], ["N", 0.1667, 0.8333, 0.1788], ["N", 0.0, 0.0, 0.1788], ["N", 0.1667, 0.3333, 0.1788], ["N", 0.3333, 0.6667, 0.1788], ["N", 0.3333, 0.1667, 0.1788], ["N", 0.5, 0.5, 0.1788], ["N", 0.6667, 0.8333, 0.1788], ["N", 0.5, 0.0, 0.1788], ["N", 0.6667, 0.3333, 0.1788], ["N", 0.8333, 0.6667, 0.1788], ["N", 0.8333, 0.1667, 0.1788], ["Ga", 0.0, 0.5, 0.2203], ["Ga", 0.1667, 0.8333, 0.2203], ["Ga", 0.0, 0.0, 0.2203], ["Ga", 0.1667, 0.3333, 0.2203], ["Ga", 0.3333, 0.6667, 0.2203], ["Ga", 0.3333, 0.1667, 0.2203], ["Ga", 0.5, 0.5, 0.2203], ["Ga", 0.6667, 0.8333, 0.2203], ["Ga", 0.5, 0.0, 0.2203], ["Ga", 0.6667, 0.3333, 0.2203], ["Ga", 0.8333, 0.6667, 0.2203], ["Ga", 0.8333, 0.1667, 0.2203], ["N", 0.1667, 0.6667, 0.2339], ["N", 0.3333, 1.0, 0.2339], ["N", 0.1667, 0.1667, 0.2339], ["N", 0.3333, 0.5, 0.2339], ["N", 0.5, 0.8333, 0.2339], ["N", 0.5, 0.3333, 0.2339], ["N", 0.6667, 0.6667, 0.2339], ["N", 0.8333, 1.0, 0.2339], ["N", 0.6667, 0.1667, 0.2339], ["N", 0.8333, 0.5, 0.2339], ["N", 0.0, 0.8333, 0.2339], ["N", 1.0, 0.3333, 0.2339], ["H", 0.3333, 1.0, 0.2555], ["H", 0.1667, 0.1667, 0.2555], ["H", 0.3333, 0.5, 0.2555], ["H", 0.5, 0.8333, 0.2555], ["H", 0.6667, 0.6667, 0.2555], ["H", 0.6667, 0.1667, 0.2555], ["H", 0.8333, 0.5, 0.2555], ["H", 0.0, 0.8333, 0.2555], ["H", 1.0, 0.3333, 0.2555], ["N", 0.7218, 0.054, 0.9161], ["Si", 0.2631, 0.6294, 0.6644], ["Si", 0.8165, 0.478, 0.6436], ["O", 0.379, 0.7964, 0.6659], ["Si", 0.273, 0.3699, 0.6678], ["Si", 0.9436, 0.4413, 0.8937], ["O", 0.9584, 0.6683, 0.7153], ["N", 0.7504, 0.97, 0.7691], ["O", 0.2969, 0.5868, 0.7834], ["Er", 0.9567, 0.1944, 0.926], ["Si", 0.9674, 0.1002, 0.8465], ["O", 0.1375, 0.603, 0.7409], ["O", 0.149, 0.3392, 0.9562], ["O", 0.9049, 0.4142, 0.6295], ["N", 0.5253, 0.0214, 0.9613], ["N", 0.7797, 0.3351, 0.8156], ["O", 0.1523, 0.0283, 0.703], ["O", 0.9736, 0.9652, 0.634], ["O", 0.4908, 0.5182, 0.9609], ["Si", 0.1163, 0.9264, 0.9372], ["Si", 0.4955, 0.1505, 0.952], ["O", 0.5159, 0.5889, 0.8688], ["Si", 0.1544, 0.58, 0.7743], ["Si", 0.3685, 0.9246, 0.6506], ["O", 0.6476, 0.3091, 0.9617], ["O", 0.8461, 0.7621, 0.6749], ["O", 0.8449, 0.6223, 0.6296], ["O", 0.1323, 0.6813, 0.795], ["Si", 0.7185, 0.0176, 0.8821], ["O", 0.6251, 0.4592, 0.8441], ["Si", 0.4354, 0.575, 0.782], ["O", 0.0295, 0.4188, 0.7828], ["O", 0.9076, 0.1798, 0.8261], ["N", 0.5221, 0.2087, 0.9183], ["Si", 0.3826, 0.0534, 0.8386], ["N", 0.3445, 0.9113, 0.8222], ["Si", 0.6992, 0.8078, 0.755], ["O", 0.2061, 0.6678, 0.9181], ["O", 0.8214, 0.1475, 0.9632], ["O", 0.0041, 0.8146, 0.9155], ["Si", 0.7896, 0.9974, 0.7089], ["O", 0.6672, 0.5648, 0.7044], ["O", 0.1882, 0.2128, 0.744], ["O", 0.9064, 0.3576, 0.8644], ["Er", 0.5683, 0.6285, 0.6748], ["O", 0.7876, 0.7156, 0.8831], ["O", 0.0946, 0.8889, 0.803], ["Si", 0.6833, 0.0706, 0.7528], ["O", 0.4078, 0.0494, 0.8732], ["O", 0.7761, 0.7159, 0.7648], ["O", 0.157, 0.2644, 0.6903], ["O", 0.1501, 0.2033, 0.7957], ["O", 0.827, 0.5005, 0.6768], ["O", 0.2234, 0.593, 0.6307], ["O", 0.2479, 0.028, 0.9179], ["Si", 0.2788, 0.2515, 0.7741], ["Si", 0.7838, 0.6003, 0.7846], ["O", 0.1681, 0.8334, 0.959], ["Si", 0.1661, 0.6831, 0.9495], ["O", 0.3592, 0.3764, 0.8366], ["O", 0.8896, 0.0735, 0.8781], ["O", 0.5923, 0.682, 0.9193], ["Er", 0.9702, 0.1603, 0.7711], ["Si", 0.8448, 0.8828, 0.6548], ["O", 0.2236, 0.8363, 0.7116], ["O", 0.8127, 0.3621, 0.9162], ["O", 0.9317, 0.9554, 0.8317], ["Si", 0.2821, 0.9966, 0.7036], ["Si", 0.9751, 0.8342, 0.8262], ["O", 0.2768, 0.9096, 0.7664], ["O", 0.6579, 0.8724, 0.9628], ["Si", 0.1178, 0.1458, 0.7134], ["O", 0.3412, 0.249, 0.8852], ["Si", 0.6351, 0.3576, 0.8195], ["O", 0.372, 0.1763, 0.7768], ["Si", 0.1092, 0.6736, 0.713], ["Si", 0.4023, 0.065, 0.7597], ["O", 0.6466, 0.3524, 0.6361], ["Si", 0.4881, 0.3395, 0.6435], ["Si", 0.9414, 0.7299, 0.8859], ["O", 0.5097, 0.0106, 0.6323], ["O", 0.8659, 0.5208, 0.7715], ["Si", 0.6416, 0.7143, 0.8859], ["O", 0.0486, 0.9973, 0.9573], ["O", 0.3624, 0.0283, 0.674], ["O", 0.6645, 0.495, 0.9226], ["O", 0.365, 0.1521, 0.9657], ["O", 0.6392, 0.4513, 0.7921], ["O", 0.1188, 0.2105, 0.8584], ["O", 0.6922, 0.7995, 0.6373], ["Si", 0.672, 0.356, 0.9266], ["O", 0.5158, 0.204, 0.8276], ["O", 0.5254, 0.4958, 0.6316], ["Si", 0.272, 0.2328, 0.8533], ["O", 0.5502, 0.076, 0.7668], ["O", 0.3793, 0.1968, 0.6293], ["O", 0.2938, 0.664, 0.9646], ["O", 0.6916, 0.1096, 0.8582], ["O", 0.9549, 0.0831, 0.7238], ["O", 0.2579, 0.0963, 0.8393], ["Si", 0.2213, 0.8515, 0.7984], ["Si", 0.5119, 0.5121, 0.8391], ["N", 0.3402, 0.5397, 0.6759], ["O", 0.5354, 0.6912, 0.7595], ["O", 0.0583, 0.4035, 0.9078], ["O", 0.521, 0.6075, 0.8123], ["O", 0.8478, 0.685, 0.8146], ["O", 0.2057, 0.3209, 0.6365], ["O", 0.8118, 0.2354, 0.7649], ["O", 0.9514, 0.589, 0.8888], ["O", 0.8269, 0.9896, 0.6757], ["O", 0.1288, 0.6023, 0.6844], ["Er", 0.2744, 0.5201, 0.9292], ["O", 0.7745, 0.6789, 0.9619], ["Si", 0.8137, 0.2435, 0.8404], ["Si", 0.8255, 0.6269, 0.6947], ["Si", 0.3782, 0.1323, 0.8972], ["O", 0.0199, 0.5605, 0.9622], ["O", 0.3871, 0.4174, 0.7725], ["O", 0.7224, 0.832, 0.7202], ["Si", 0.6364, 0.6001, 0.9425], ["Si", 0.8644, 0.3802, 0.7829], ["O", 0.6418, 0.8525, 0.875], ["Si", 0.6686, 0.0122, 0.9492], ["N", 0.6953, 0.0671, 0.718], ["O", 0.4184, 0.3523, 0.6732], ["O", 0.0227, 0.8091, 0.8576], ["O", 0.225, 0.8577, 0.6323], ["O", 0.3936, 0.098, 0.7267]]}, "definitions": "The barrier for holes is the channel's valence edge less the insulator's, and that for electrons is the insulator's conduction edge less the channel's. By our own rule, the glass's valence edge passes over one filled level for every 20 anions, which in oxides usually puts it 0.2 to 0.7 eV under the highest, and with nitrogen can put it further. Its conduction edge passes over up to as many empty levels that are spread over fewer than ten atoms.", "run_times": ["r²SCAN and HSE06 on the channel's crystal in our DFT code (4 atoms): 11 s on 16 vCPUs (Intel Xeon).", "melt, quench and vibrations of the glass with PET-MAD, 6 runs (114 atoms): 1,240 to 2,476 s each on 4 vCPUs (AMD EPYC, Intel Xeon).", "r²SCAN relaxation of the glass in our DFT code, 6 runs (114 atoms): 163 to 349 s each on 16 vCPUs (AMD EPYC, Intel Xeon).", "levels of the glass in our DFT code, once with HSE06 and twice with dielectric-dependent PBE0, 6 runs (114 atoms): 225 to 334 s each on 16 vCPUs (AMD EPYC, Intel Xeon).", "melt and quench of the insulator on the channel with PET-MAD, 10 runs (297 atoms): 1,537 to 3,090 s each on 16 vCPUs (AMD EPYC).", "r²SCAN relaxation of the stack in our DFT code, 10 runs (387 atoms): 338 to 2,160 s each on 16 vCPUs (AMD EPYC, Intel Xeon)."]}